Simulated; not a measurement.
{"property": "migration barrier of a dopant or an impurity", "host": "GaAs", "host_structure": "zinc-blende", "guest": "Cr", "defect": "interstitial Cr", "charge": 1, "unpaired_electrons": 5, "choice_of_charge": "A rough first look in r²SCAN tried the charges +2, +1 and 0, and set aside 0, for which it had no lowest form that held its carriers. This one was taken as the lowest of the rest over part of the gap. It needn't be the stable one at a given Fermi level.", "definition": "The highest point of the lowest path that was found on which the guest can travel without end in at least one direction, counted from the defect's lowest form (a form is a relaxed local minimum), at a fixed charge and spin. As for diffusion in equilibrium, the path needn't pass through that form, though a guest that starts there has to get out of it first. The guest may take a host atom's site while that atom stays beside it (within 3.3 Å for the lowest form, unless the path has a lower one, and about 4.7 Å on the way, or 0.3 Å more in the larger cell). It leaves out the energy to form the defect, and any trapping at others.", "method": "Plane-wave PAW DFT in our DFT code, on the host's r²SCAN lattice, with the supercell fixed and all atoms free. Forms were relaxed from many starts and joined by climbing-image elastic bands, in r²SCAN at 420 eV, in 64 sites with 2×2×2 k-points. The search then went on from its low forms and hops in 216 sites with one mean-value k-point. In all it took 48 relaxations and 10 bands in r²SCAN. r²SCAN's barrier is from single points on the deciding structures, at 520 eV with 2×2×2 k-points. HSE06's adds to each of those the change from r²SCAN to HSE06 in the 64-site cell, where both relaxed the forms and the bands. HSE06 had no search of its own. The number of unpaired electrons was held, and a path on which it changes could be lower. A charged cell has a uniform background, and no correction, which would nearly cancel in a barrier. There is no zero-point, thermal, spin–orbit or added dispersion term.", "known_errors": "Against measured barriers of interstitials, r²SCAN missed 13 in covalent semiconductors, mostly silicon, by 0.11 eV on average (at worst 0.75 too low); 5 of H, Li and He in TiO₂, SnO₂ and In₂O₃ by 0.42 eV on average (at worst 1.15 too low); and 10 loosely measured ones, most in nitrides, by 0.43 eV on average (at worst 1.15 too low). HSE06 did about as well. None was of a halogen or in HfO₂, ZrO₂ or Al₂O₃, and a measured barrier can include trapping or be along a harder direction. The search can miss a lower form or path. A second one, with other random starts and twice the effort, moved 3 of 97 barriers by over 0.1 eV. VASP, on the same structures, came within 0.02 eV of 18 r²SCAN barriers of closed-shell defects in hosts with a gap, on average, and 0.11 at worst.", "migration_barrier_eV": {"r2SCAN": 0.46, "HSE06": 0.5}, "r2SCAN_barrier_is_for_travel": "in all three dimensions", "directions": {"about": "These are r²SCAN's as relaxed, and those by extent count from form A. Directions and planes are in the conventional cell, and stand for their equivalents, which together may span more dimensions than one path does. All but the lowest had a lighter search, and so are upper bounds.", "r2SCAN_barriers_by_extent_of_travel_eV": {"in all three dimensions": 0.46}}, "path": {"about": "Structures and energies here are r²SCAN's as relaxed, before the final single points, and energies count from form A. A letter stands for all of a form's copies by symmetry, and a hop may be taken either way. Up to five of the lowest forms are listed, with those on the path. Other atoms than those named may lie well off their sites.", "forms": {"A": {"r2SCAN_energy_eV": 0.0, "is": "Cr between the sites. Nearest to the guest are 4 As at 2.55 Å and 6 Ga at 2.89 to 2.90 Å."}, "B": {"r2SCAN_energy_eV": 0.15, "is": "Cr between the sites. Nearest to the guest are 4 Ga at 2.61 to 2.62 Å and 6 As at 2.84 to 2.86 Å."}}, "hops": [{"hop": 1, "between": ["A", "B"], "largest_moves": "Cr by 2.5 Å", "r2SCAN_energies_along_it_eV": [0.0, 0.23, 0.46, 0.36, 0.2, 0.15], "is_the_highest": true}], "a_sequence_of_hops_that_repeats": [1, 1], "at_the_highest_saddle": "Nearest to the guest are 3 As at 2.49 Å and 3 Ga at 2.55 to 2.56 Å."}, "r2SCAN_as_relaxed_by_sites_in_the_supercell_eV": {"64": 0.47, "216": 0.46, "64, for the larger cell's form and saddle": 0.47}, "structures": {"about": "The cells are the host's r²SCAN ones. The atoms are those within 4.5 Å of the guest, in Å from it, as r²SCAN relaxed them. The saddle needn't lie beside the lowest form.", "space_group": "F-43m (216)", "conventional_cell_ang": [[5.667, 0.0, 0.0], [0.0, 5.667, 0.0], [0.0, 0.0, 5.667]], "supercell_ang": [[0.0, 0.0, 17.001], [17.001, 0.0, 0.0], [0.0, 17.001, 0.0]], "lowest_form": ["Cr 0.00 0.00 0.00", "As -1.47 -1.47 1.47", "As 1.48 1.48 1.47", "As -1.47 1.48 -1.48", "As 1.48 -1.47 -1.48", "Ga 0.00 0.00 2.89", "Ga -2.89 0.00 0.00", "Ga 0.00 -2.89 0.00", "Ga 0.00 2.90 0.00", "Ga 0.00 0.00 -2.90", "Ga 2.90 0.00 0.00"], "highest_saddle": ["Cr 0.00 0.00 0.00", "As -0.77 0.77 -2.23", "As 2.23 0.77 0.77", "As -0.77 -2.24 0.77", "Ga -2.32 -0.76 -0.76", "Ga 0.76 -0.76 2.32", "Ga 0.76 2.32 -0.76", "As 2.08 -2.09 -2.08", "Ga -2.12 2.12 2.12", "Ga 0.69 -0.69 -3.56", "Ga 3.56 -0.69 -0.69", "Ga 0.69 -3.56 -0.69", "As -0.72 3.59 0.72", "As -3.59 0.72 0.72", "As -0.72 0.72 3.59"]}, "warnings_in_any_run_including_those_set_aside": {"cutoff_below_recommended": "The cutoff of 420 eV is below the recommended 500 eV.", "neb_end_point": "The first end point is at least 0.145 eV higher than another geometry on the same side of the energy maximum, so the barrier from this end point is underestimated."}, "run_times": ["a first look at one charge, with several r²SCAN relaxations side by side, in our DFT code (65 atoms): 2,333 s on 16 vCPUs (AMD EPYC).", "a stretch of the search, which is many r²SCAN relaxations and elastic bands, in our DFT code, 3 runs (65 to 217 atoms): 438 to 5,774 s each on 32 vCPUs (AMD EPYC, Intel Xeon).", "r²SCAN single point, in our DFT code, 2 runs (65 atoms): 207 to 285 s each on 16 vCPUs (AMD EPYC).", "r²SCAN single point, at the higher cutoff and on the finer mesh, in our DFT code, 3 runs (217 atoms): 579 to 691 s each on 32 vCPUs (AMD EPYC).", "relaxations in r²SCAN and then in HSE06, in our DFT code, 2 runs (65 atoms): 712 to 770 s each on 16 vCPUs (AMD EPYC).", "elastic bands in r²SCAN and then in HSE06, with their ends' relaxations, in our DFT code (65 atoms): 1,276 s on 32 vCPUs (AMD EPYC).", "HSE06 single point, in our DFT code (65 atoms): 682 s on 16 vCPUs (AMD EPYC)."]}